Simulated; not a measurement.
{"formula": "ZnWN2", "space_group": "P6_3/mmc", "property": "point defect", "of": {"defect": "Li on Zn's site"}, "method": {"name": "HSE06 supercell at one k-point, with the atoms held where r²SCAN left them after a search in PBEsol, and corrected for its size", "program": "VASP 6.6.1, with our DFT code for the band gap and the permittivities, and pydefect 0.10.1 for the correction"}, "notes": ["Charges from +1 to −1 were calculated, in a supercell of 96 atoms whose images lie 10.1 Å apart. There, at one mean-value k-point, away from Γ, VASP relaxed eight defect structures with PBEsol, and then, with r²SCAN, the best at each charge that the defect held. A relaxation stops, often at its first step in the second functional, once it is predicted to gain under 4 meV more in the first or 8 meV in the second, and that gain is counted. One that runs out of steps may have up to 50 meV left. The size correction (after Kumagai and Oba) uses a static permittivity of 18 to 36 by axis.", "Only the nearest neighbours are listed, so longer bonds may be left out.", "A shallow level's depth isn't the hybrid's own, since the model takes its mass and permittivity from the study in r²SCAN."], "caution": "Some of these results are doubtful; see the notes after them.", "values": {"host_band_gap_eV": 0.96, "stable_charges": [0, -1], "transition_levels": [{"charges": "0/-1", "above_valence_band_eV": 0.01, "below_conduction_band_eV": 0.95, "kind": "shallow acceptor"}]}, "structure": {"cell": {"a": 2.904, "c": 10.768}, "sites": [["Zn", "2a", 0, 0, 0], ["W", "2c", "1/3", "2/3", 0.25], ["N", "4f", "1/3", "2/3", 0.6294]], "relaxed_in": "r²SCAN", "starting_structure": "a calculated one from the Open Quantum Materials Database"}, "ground_state": {"method": "r²SCAN", "program": "our DFT code", "energy_above_hull_meV_per_atom": 35, "magnetic_order": "none"}, "notes_on_the_results": {"notes": ["VASP then ran HSE06 on two of the defect's structures and on the perfect cell, with the atoms held. Those are the states that were stable in r²SCAN or might become so, and the hybrid hasn't tested any other charge. The valence-band top is the perfect cell's highest level, moved by r²SCAN's step from its k-point to the true top, and the gap of 1.0 eV is HSE06's by our DFT code. These values leave out spin–orbit coupling, which hardly changes the ground state's gap.", "As the Fermi level rises through the gap, the defect's charge goes from 0 to −1. (0/−1) is shallow: no deeper state of its hole was found, and a hydrogen-like model with a calculated band mass of 0.62 free-electron masses binds it by roughly 0.01 eV. No positive state was found to be stable in the gap.", "Counting from the valence-band top, the study from r²SCAN's energies, in the same gap, has (0/−1) shallow, about 0.01 eV from the valence-band top by a hydrogen-like model.", "At a charge of −1, it has 6 N at 2.19 to 2.22 Å, where Zn had 6 N at 2.18 Å.", "In HSE06 some of the charge is in a band at a charge of 0, so that state is left out.", "These further numbers aren't settled. A state at a charge of 0 isn't counted, since some of the charge is in a band. If it is counted, then by HSE06's own states, at 0 and −1, (0/−1) lies 0.03 eV inside the valence band. The energy of so spread a hole depends on the cell. At its one k-point, the perfect crystal's highest filled level lies 0.37 eV below the valence-band top, and the hole gains up to 0.14 eV by exchange with itself.", "The remaining notes are on the crystal's structure and ground state.", "Another structure of this formula, one built by analogy with a form of ZnMoN₂, in space group P6_3mc, lies 24 meV per atom below the crystal.", "In r²SCAN, a gap as narrow as this crystal's is often half the real one, or less."], "on_the_method": {"known_error": "Only two deep acceptors' levels were checked, which were 0.06 and 0.13 eV deeper than measured."}}, "run_times": {"this_property": ["Our DFT code, r²SCAN single point (8 atoms, 192 k-points): 8 s on 4 vCPUs (Intel Xeon Platinum 8375C).", "Our DFT code, HSE06 single point with band energies (8 atoms, 243 k-points, bands at 2 k-points): 37 s on 16 vCPUs (AMD EPYC).", "Our DFT code, HSE06 single point (8 atoms, 243 k-points): 33 s on 16 vCPUs (Intel Xeon).", "Our DFT code, r²SCAN single point with band energies (8 atoms, 300 k-points, bands at 4 k-points): 6 s on 4 vCPUs (AMD EPYC).", "Our DFT code, r²SCAN DFPT Γ-point phonons, permittivity and Born charges with their ground state (8 atoms, 243 k-points, further k-points of its own for the field's response): 15 s on 16 vCPUs (AMD EPYC).", "pydefect, finite-size charge corrections, 8 runs: 2 to 3 s each on 4 vCPUs, summing to 17 s.", "Its runs, timed or not, include those on the perfect crystal, and the semilocal search for the defect's structures."]}}